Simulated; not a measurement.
{"material": "amorphous Si₅₀K₃₀Na₂₀ oxide", "nominal_atomic_percent": {"K": 13.33, "Na": 8.89, "O": 55.56, "Si": 22.22}, "how_its_cells_were_made": "The learned potential PET-MAD-S 1.6 cooled 6 melts of about 99 atoms (starting temperature 3600 to 4200 K) at 80 to 92 K/ps, with its pressure corrected to DFT's, to 45% of their starting temperature, and then to 300 K in a few ps. VASP, in r²SCAN+rVV10 without spin, then relaxed each glass's atoms and volume at 0 K. Springs kept the hot anions from pairing. So fast a quench leaves more disorder than a real glass has, and the composition may really crystallise or unmix.", "cell": "Number 3 of 6. One cell's values scatter about the glass's.", "atoms_in_the_cell": {"K": 13, "Na": 9, "O": 55, "Si": 22}, "structure": {"method": "A learned potential's quench, last relaxed in r²SCAN+rVV10 by our DFT code.", "cubic_cell_side_angstrom": 11.666, "positions_angstrom": {"K": [[2.89, 9.58, 2.6], [10.47, 0.48, 8.69], [6.83, 7.28, 10.52], [5.91, 7.53, 4.48], [11.55, 4.0, 7.1], [0.39, 11.12, 0.87], [3.66, 1.02, 0.22], [5.82, 3.61, 2.96], [1.89, 6.38, 0.4], [8.04, 4.15, 5.27], [1.84, 8.1, 5.15], [4.81, 7.58, 7.93], [7.71, 0.8, 6.26]], "Na": [[10.57, 2.26, 3.82], [4.51, 1.54, 6.24], [8.84, 9.66, 9.56], [2.66, 2.23, 3.24], [9.44, 9.95, 4.46], [8.12, 6.44, 7.64], [4.78, 6.51, 1.29], [9.43, 6.59, 4.71], [8.24, 4.14, 1.36]], "O": [[10.78, 4.53, 4.62], [6.82, 7.95, 1.71], [6.29, 5.83, 6.48], [0.67, 2.04, 2.25], [4.28, 4.0, 10.11], [8.88, 10.51, 7.39], [8.8, 6.36, 0.82], [5.46, 3.37, 5.74], [8.77, 0.98, 1.33], [5.77, 10.13, 2.7], [8.86, 4.09, 7.81], [9.48, 7.76, 10.34], [11.4, 6.86, 3.51], [7.29, 8.49, 8.21], [7.73, 5.96, 3.21], [2.94, 10.11, 0.06], [8.38, 2.83, 3.12], [8.93, 8.13, 6.09], [1.96, 4.26, 9.18], [3.43, 2.43, 8.05], [6.87, 9.7, 5.83], [4.04, 4.93, 7.55], [11.33, 3.24, 9.82], [6.12, 2.47, 11.11], [5.19, 0.6, 9.61], [0.43, 4.74, 2.22], [6.71, 4.51, 9.46], [7.42, 2.04, 8.88], [4.19, 9.22, 5.7], [2.93, 11.58, 8.4], [6.02, 4.93, 0.38], [1.42, 3.57, 0.11], [0.03, 9.38, 2.87], [5.56, 9.62, 0.11], [5.25, 11.12, 7.33], [4.39, 9.7, 9.48], [8.98, 0.4, 3.97], [4.01, 7.62, 11.08], [4.14, 5.6, 5.03], [7.95, 10.2, 1.04], [9.93, 11.11, 11.09], [3.4, 4.26, 2.8], [9.3, 8.1, 2.73], [1.64, 5.38, 4.5], [7.47, 0.19, 10.8], [10.74, 5.52, 10.94], [1.82, 1.71, 9.95], [6.58, 0.97, 2.78], [11.13, 7.56, 0.9], [5.35, 11.56, 4.87], [10.56, 3.32, 0.68], [3.96, 0.49, 2.73], [3.22, 6.95, 2.97], [0.95, 1.53, 7.41], [8.83, 3.61, 10.47]], "Si": [[6.53, 9.54, 1.38], [8.22, 1.26, 2.86], [1.25, 3.21, 10.21], [0.38, 3.33, 1.41], [8.64, 11.47, 0.24], [5.08, 4.86, 6.18], [5.78, 4.06, 10.77], [5.37, 11.66, 3.23], [0.19, 5.29, 3.74], [10.03, 6.91, 11.51], [3.14, 5.52, 3.72], [8.06, 9.18, 6.96], [8.14, 7.05, 2.16], [10.95, 8.06, 2.47], [5.35, 10.26, 5.91], [10.33, 3.97, 10.89], [4.07, 9.22, 11.08], [2.18, 1.35, 8.35], [8.0, 3.6, 9.02], [6.58, 1.3, 10.09], [3.52, 3.94, 8.68], [4.45, 11.11, 8.73]]}}, "density": {"method": "The volume that VASP's r²SCAN+rVV10 gave after the learned potential's quench.", "known_error": "It was 4% from the measured density (root mean square) in 45 oxide glasses and dense films.", "g_per_cm3": 2.31}, "thermal_conductivity": {"method": "Calculated by the harmonic theory of Allen and Feldman, in r²SCAN+rVV10 without spin, by our plane-wave PAW DFT code. That relaxed the cell's atoms again at its volume, to 0.003 eV/Å, and found its force constants by perturbation theory, at 500 eV and Γ. They were interpolated to 4×4×4 wavevectors, with the long-ranged forces of the Born charges. A mode's diffusivity sums its couplings to the others by the heat flux, and we gave that sum's delta function a Gaussian's standard deviation of 1.1 meV, which is four spacings of the lower half of the modes. The modes have Bose–Einstein statistics, and the structure is frozen at every temperature. Anharmonicity, the long free paths of sound waves, any electrons' heat and a film's interfaces are left out.", "known_error": "It usually reads low, and it failed its check on films. For about 55 bulk oxide glasses at room temperature, it gave a median 0.8 of the measured value, and 0.65 to 1.1 for eight in ten. About a quarter of those were measured as diffusivities, which we multiplied by our own heat capacities. For 19 oxide and nitride films the median was 0.8 too, but that range was 0.5 to 1.6, and it predicted the changes between one laboratory's films no better than assuming none. In–Zn and In–Ga–Zn oxides read 0.45 to 0.75, and no oxide of Hf or Zr could be checked. Other temperatures are nearly unchecked, and the cold values can be much lower still, as Si₃N₄'s was at 100 K.", "at_300_k_w_per_m_k": 0.587, "along_x_y_and_z_at_300_k_w_per_m_k": [0.601, 0.547, 0.612], "by_temperature_w_per_m_k": {"100 K": 0.362, "150 K": 0.456, "200 K": 0.515, "250 K": 0.556, "300 K": 0.587, "400 K": 0.628, "500 K": 0.655, "600 K": 0.672}}, "dielectric_response": {"method": "Perturbation theory in r²SCAN+rVV10 by our DFT code, on a shifted 2×2×2 mesh, with the ions' part from the harmonic modes at Γ. One soft mode can dominate that part in a cell.", "known_error": "These weren't themselves checked against measurements. In 356 oxide cells both constants were a median 2% above those of a method in VASP, whose static constant erred by about 25% against measured oxides. That one was 1.6 to 1.8 times too high for five of nine films with much La or Zr, and only 0.4 to 0.6 of the four highest measured constants, those of Nb₂O₅, SrTa₂O₆, LaLuO₃ and a bismuth borate.", "electronic_dielectric_constant": 2.2, "static_dielectric_constant": 6.09, "mean_born_charges_e": {"K": 1.15, "Na": 1.03, "O": -1.6, "Si": 2.91}}, "run_times": ["r²SCAN+rVV10 relaxation, perturbation theory with a field and Allen–Feldman sums in our DFT code (99 atoms): 601 s on 16 vCPUs (AMD EPYC)."]}